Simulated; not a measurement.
{"property": "how strain changes a hop's barrier", "host": "bixbyite Y2O3", "formula": "Y2O3", "defect": "an interstitial Al", "symbol": "Al_i", "method": "Plane-wave PAW DFT, in a supercell of 160 sites with one k-point away from Γ, Gaussian smearing of 0.01 eV and no symmetry, at 0 K and without vibrations, dispersion or spin–orbit coupling. The starts are the lowest form and the highest saddle of the lowest path for long-range travel that a search with elastic bands had found in r²SCAN, without strain and with an older build. r²SCAN relaxed the atoms to 0.005 eV/Å without strain, and to 0.01 at each strain of the series. The saddle, to twice those forces, came from a minimum-mode search that tested its curvature and order once but not its ends, and was mostly followed by relaxations across that mode and our own Newton steps along it. HSE06 and PBEsol each moved the atoms again, without strain. Each method has its own lattice and elastic constants, and its cutoff's middle is 570 eV in r²SCAN, 510 eV in HSE06 and 510 eV in PBEsol. Each relaxed cell was searched for lower electronic states. A strained one starts from the unstrained structure and magnetic order, so another form may come lower under strain. Dipoles come from the stress less the perfect supercell's, averaged over the defect's own symmetry. Charged formation energies have Kumagai and Oba's correction, with r²SCAN's static permittivity and its slope in the strain. Their dipoles take the band edge's own slope, in place of the program's estimated offset. A barrier is a plain difference of energies.", "known_error": "This kind missed its check against measurements. The main methods missed five measured migration volumes, all small, by 93% of their mean size on average. Only one was in a host with a gap, germanium, where r²SCAN has the right sign but over twice the size. No saddle's anisotropy was checked. A migration volume can depend on the supercell's size, mostly in oxides and Ge. In r²SCAN a larger supercell changed 13 of 77 migration volumes by over 10% and 0.5 Å³, with a median of 19% among those. Ten of them were among the 32 in oxides, and two among the five in Ge.", "definitions": "Strain and stress are positive in tension. The conventional cell's a lies along x and its b in the plane of x and y, and tensors are listed as xx, yy, zz, yz, xz and xy. The elastic dipole is minus the formation energy's slope in the strain, with the atoms' chemical potentials fixed. The relaxation volume is that energy's slope in the pressure, where 1 Å³ is 6.24 meV/GPa. It's the crystal's change of volume at a fixed number of sites. An atom's listed neighbours are only its nearest, and may leave out bonds that are over about a tenth longer. A charged defect's values depend on where its electrons go, and have the Fermi level tied to the valence band's top unless they name the conduction band. Where a strain splits either edge, dipoles and slopes take its mean. The barrier is the saddle's energy over the lowest form's, which needn't lie beside it, and leaves out the defect's formation. The migration dipole is the saddle's less the mean over the lowest form's orientations, and a positive migration volume means that pressure raises the barrier. Under biaxial strain the crystal is a film on the named plane with a free face, and under uniaxial stress a bar along the named direction with free sides, both by linear elasticity. Slopes are for the printed orientation under each equivalent plane or direction. The series takes at each sign the one that lowers the energy most, as if the defect could turn, and does so for the form and the saddle separately, so it gives the easiest copy of this hop, which needn't be enough for long-range travel. The barrier's slopes hold only while a strain splits the lowest form's orientations by less than kT.", "notes": ["Another saddle on the path lay within 0.15 eV of this one, and could become the highest under strain.", "This charge needn't be the stable one at a given Fermi level."], "host_crystal": {"space_group": "Ia-3", "a_b_c_Å": {"r²SCAN": [10.609, 10.609, 10.609], "HSE06": [10.587, 10.587, 10.587], "PBEsol": [10.544, 10.544, 10.544]}, "volume_per_atom_Å3": {"r²SCAN": 14.93, "HSE06": 14.83, "PBEsol": 14.65}, "bulk_modulus_GPa": {"r²SCAN": 149, "HSE06": 149, "PBEsol": 149}, "elastic_constants_in_r²SCAN_GPa": {"C11": 223, "C12": 112, "C44": 75}, "band_gap_eV": {"r²SCAN": 4.67, "HSE06": 5.69, "PBEsol": 4.12}, "gap_under_pressure_meV_per_GPa": {"r²SCAN": 27.2, "HSE06": 28.9, "PBEsol": 25.6}}, "lowest_form": {"charge": 1, "net_spin_μB": 0, "structure_in_r²SCAN": {"point_group_within_0.1_Å": "3", "in_words": "One Al lies between the sites, with 3 O at 1.84 Å and 1 Y at 2.63 Å. One Y has 3 O at 2.17 Å, 3 O at 2.48 Å and 1 Al at 2.63 Å, and lies 0.99 Å from a site of Y, which in the perfect crystal has 6 neighbours at a mean 2.28 Å. The host's other largest moves are O by 0.41 Å, O by 0.41 Å and O by 0.41 Å.", "nearest_atoms_Å": ["Y -0.76 -0.76 0.76", "Al 0.76 0.76 -0.76", "O 0.94 1.02 1.05", "O -1.05 0.94 -1.02", "O 1.02 -1.05 -0.94", "O -1.84 0.87 1.72", "O 0.87 -1.72 1.84", "O -1.72 -1.84 -0.87"]}, "Bader_charges_and_volumes_in_r²SCAN": "Al +1.31 e and 10.6 Å³; Y +2.13 e and 13.1 Å³; the perfect host's O -1.47 e and 16.2 Å³; the perfect host's Y +2.21 e and 12.9 Å³", "elastic_dipole_eV": {"r²SCAN": [8.7, 8.7, 8.7, -4.4, -4.4, 4.4], "HSE06": [9.1, 9.1, 9.1, -4.7, -4.7, 4.7], "PBEsol": [8.6, 8.6, 8.6, -4.2, -4.2, 4.2]}, "relaxation_volume_Å3": {"r²SCAN": 9.3, "HSE06": 9.7, "PBEsol": 9.3}, "relaxation_volume_with_the_Fermi_level_at_the_conduction_band_Å3": {"r²SCAN": 13.7, "HSE06": 14.4, "PBEsol": 13.4}}, "saddle": {"charge": 1, "net_spin_μB": 0, "structure_in_r²SCAN": {"point_group_within_0.1_Å": "1", "in_words": "One Al lies between the sites, with 2 O at 1.76 to 1.77 Å. The host's other largest moves are Y by 0.48 Å and Y by 0.32 Å.", "nearest_atoms_Å": ["Al 0.00 0.00 0.00", "O 1.70 0.21 -0.41", "O -0.35 -1.68 -0.45", "Y 0.66 -0.71 -2.42", "Y -2.34 -0.63 1.19"]}, "Bader_charges_and_volumes_in_r²SCAN": "Al +1.20 e and 12.7 Å³", "elastic_dipole_eV": {"r²SCAN": [12.9, 13.0, 18.8, 7.0, -3.5, -0.3], "HSE06": [13.0, 13.0, 18.9, 7.2, -3.6, -0.3], "PBEsol": [12.4, 12.8, 18.0, 6.5, -3.7, 0.0]}, "relaxation_volume_Å3": {"r²SCAN": 16.0, "HSE06": 16.1, "PBEsol": 15.5}, "relaxation_volume_with_the_Fermi_level_at_the_conduction_band_Å3": {"r²SCAN": 20.4, "HSE06": 20.7, "PBEsol": 19.6}}, "hop": {"largest_moves_between_its_ends": "Al by (0.8, -0.9, 0.5) Å and O by (-0.2, 0.6, 0.6) Å", "barrier_eV": {"r²SCAN": 0.92, "HSE06": 0.88, "PBEsol": 0.84}, "migration_dipole_eV": {"r²SCAN": [4.2, 4.4, 10.1, 7.0, -3.5, -0.3], "HSE06": [3.9, 3.9, 9.8, 7.2, -3.6, -0.3], "PBEsol": [3.7, 4.1, 9.3, 6.5, -3.7, 0.0]}, "migration_volume_Å3": {"r²SCAN": 6.7, "HSE06": 6.3, "PBEsol": 6.2}, "slopes_of_the_barrier": {"meV_per_%_of_biaxial_strain": {"(0 0 1)": {"r²SCAN": 16, "HSE06": 18, "PBEsol": 17}, "(0 1 0)": {"r²SCAN": -99, "HSE06": -99, "PBEsol": -89}, "(1 0 0)": {"r²SCAN": -102, "HSE06": -99, "PBEsol": -96}}, "meV_per_%_of_strain_under_uniaxial_stress": {"[1 1 0]": {"r²SCAN": 10, "HSE06": 11, "PBEsol": 7}, "[1 -1 0], [1 0 1]": {"r²SCAN": 2, "HSE06": 3, "PBEsol": 7}, "[1 0 -1]": {"r²SCAN": -82, "HSE06": -83, "PBEsol": -80}, "[0 1 -1]": {"r²SCAN": 42, "HSE06": 47, "PBEsol": 40}, "[0 1 1]": {"r²SCAN": -124, "HSE06": -126, "PBEsol": -117}}}, "classical_rates_with_an_assumed_prefactor_of_1e13_per_s": {"at_400_°C": {"log10_of_hops_per_s": {"r²SCAN": 6.1, "HSE06": 6.4, "PBEsol": 6.7}, "factor_at_1_GPa_of_pressure": {"r²SCAN": 0.49, "HSE06": 0.51, "PBEsol": 0.52}, "range_of_the_methods_in_decades": 0.6}}}, "agreement_of_the_methods": "Each of the defect's volumes and slopes has 3 methods. Of the 12 that aren't close to zero, they agree on every sign, and their range is a median 7% of the largest size.", "series_in_r²SCAN": {"hydrostatic_pressure": {"volume_change_%": [-1.5, 0.0, 1.5], "pressure_GPa": [2.31, 0.0, -2.16], "lowest_form": {"mean_distance_from_Al_to_its_3_nearest_O_Å": [1.833, 1.84, 1.846]}, "saddle": {"mean_distance_from_Al_to_its_2_nearest_O_Å": [1.763, 1.767, 1.77]}, "barrier_eV": [1.019, 0.921, 0.833]}, "biaxial_strain_on_(0 0 1)_unless_another_is_named": {"strain_%": [-2.0, -1.0, 0.0, 1.0, 2.0], "stress_GPa": [-4.7, -2.29, 0.0, 2.16, 4.2], "volume_change_per_unit_strain": 0.99, "lowest_form": {"mean_distance_from_Al_to_its_3_nearest_O_Å": [1.831, 1.836, 1.84, 1.844, 1.847]}, "saddle": {"plane": ["(0 0 1)", "(0 0 1)", null, "(1 0 0)", "(1 0 0)"], "mean_distance_from_Al_to_its_2_nearest_O_Å": [1.763, 1.765, 1.767, 1.772, 1.775]}, "barrier_eV": [0.927, 0.915, 0.921, 0.832, 0.769]}, "uniaxial_stress_along_[1 1 0]_unless_another_is_named": {"strain_%": [-1.0, 0.0, 1.0], "stress_GPa": [-1.81, 0.0, 1.76], "volume_change_per_unit_strain": 0.4, "lowest_form": {"direction": ["[1 -1 0]", null, "[1 1 0]"], "mean_distance_from_Al_to_its_3_nearest_O_Å": [1.838, 1.84, 1.841]}, "saddle": {"direction": ["[0 1 -1]", null, "[0 1 1]"], "mean_distance_from_Al_to_its_2_nearest_O_Å": [1.768, 1.767, 1.771]}, "barrier_eV": [0.931, 0.921, 0.849]}}, "run_times": ["r²SCAN relaxation and search for lower states of the perfect supercell, in the DFT code (160 atoms): 117 s on 16 vCPUs (AMD EPYC).", "r²SCAN relaxation and search for lower states, in the DFT code (161 atoms): 516 s on 16 vCPUs (Intel Xeon 6975P-C).", "r²SCAN relaxations and searches for lower states under strain of the perfect supercell, in the DFT code, 7 runs (160 atoms): 215 to 550 s each on 16 vCPUs (AMD EPYC).", "r²SCAN relaxations and searches for lower states under strain, in the DFT code (161 atoms): 7,074 s on 16 vCPUs (Intel Xeon Platinum 8259CL).", "r²SCAN saddle search and search for lower states, in the DFT code (161 atoms): 1,873 s on 16 vCPUs (AMD EPYC 9755).", "r²SCAN saddle searches and searches for lower states under strain, in the DFT code (161 atoms): 4,529 s on 16 vCPUs (AMD EPYC 9755).", "HSE06 relaxation and search for lower states of the perfect supercell, in the DFT code (160 atoms): 39 s on one H200.", "HSE06 relaxation and search for lower states, in the DFT code (161 atoms): 43 s on one H100.", "HSE06 saddle search and search for lower states, in the DFT code (161 atoms): 53 s on one H100.", "PBEsol relaxation and search for lower states of the perfect supercell, in the DFT code (160 atoms): 136 s on 8 vCPUs (AMD EPYC).", "PBEsol relaxation and search for lower states, in the DFT code (161 atoms): 216 s on 8 vCPUs (AMD EPYC 9755).", "PBEsol saddle search and search for lower states, in the DFT code (161 atoms): 248 s on 8 vCPUs (AMD EPYC 9755)."]}